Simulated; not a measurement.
{"formula": "TbScO3", "space_group": "Pnma", "property": "a U for most anions' p and metals' d shells, and the gap", "method": {"name": "ACBN0, starting from the crystal as relaxed in r²SCAN", "program": "Octopus 16.4; Quantum ESPRESSO 7.5", "run_in": "PBEsol+U by ACBN0", "as_run": ["Octopus calculated a U, less its J, for each shell below, from its own orbitals and occupations by ACBN0, self-consistently in PBEsol, without spin or spin–orbit coupling and with no atom moved."], "by_quantity": ["band gap: PBEsol with ACBN0's U's"], "in_general": "ACBN0 gives most anions' p shells and most metals' filled or filling d shells a U, from their Hartree–Fock energy, self-consistently in PBEsol without spin–orbit coupling. Its orbitals aren't orthogonalised, which can change gaps by 1 eV. A magnet starts from its ground state's order, and its orbitals' states aren't searched. On 67 crystals, four magnetic, our tests missed measured gaps by 0.5 eV on average, and by up to 2.4. Octopus calculates the U's and the bands, and Quantum ESPRESSO checks the gap with the same U's. Our own scripts read the gaps from them.", "caveats": ["Our PAW files hold the 4f electrons of Tb in the core, as those of a trivalent ion, so its 4f moments and levels are left out unless a method treats that shell by name."]}, "notes": ["Octopus calculated a U, less its J, for each shell below, from its own orbitals and occupations by ACBN0, self-consistently in PBEsol, without spin or spin–orbit coupling and with no atom moved.", "The band edges were sought on the k-mesh, and at the ground state's own edges and nearest valleys.", "The 4f electrons of Tb are held in the core, so their levels are left out of the gap.", "The pseudopotential of Tb was made with PBE."], "values": {"band_gap_by_ACBN0_in_eV": 6.37, "mean_U_of_the_most_electronegative_anion's_p_shell_by_ACBN0_in_eV": 8.5}, "structure": {"cell": {"a": 5.726, "b": 7.915, "c": 5.434}, "sites": [["Tb", "4c", 0.063, 0.25, 0.4802], ["Sc", "4a", 0, 0, 0], ["O", "4c", 0.4464, 0.25, 0.627], ["O", "8d", 0.1945, 0.5664, 0.6919]], "relaxed_in": "r²SCAN", "starting_structure": "a measured one from the Crystallography Open Database"}, "notes_on_the_results": {"notes": ["Hubbard U: Sc 3d 0.25, O1 2p 8.41 and O2 2p 8.50 eV. No other shell gets one. A state counts towards a U by its share on that shell, so the U is smaller, often by half, where the shell's band mixes with another.", "Band gap: those U's give 6.37 eV (Quantum ESPRESSO, which checks it, gives 6.42 eV). It is direct. In plain PBEsol, on the same structure, the gap is 4.49 eV."]}, "run_times": {"this_calculation": ["Octopus, PBEsol ACBN0 self-consistent DFT+U ground state with a second run without U (20 atoms, 32 k-points, 32×34×48 real-space grid): 40 min on 16 vCPUs (Intel Xeon)."]}}